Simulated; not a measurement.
{"formula": "Ca2AuIn8", "space_group": "P4/mmm", "property": "electric field gradients and quadrupole couplings", "method": {"name": "r²SCAN", "program": "dft", "known_error": "These runs use's own PAW data, which differ from the ground state's."}, "notes": ["The gradients are for atoms at rest. Vzz is the tensor's principal value of largest size. A coupling is the size of eQVzz/h, for the isotope's tabulated quadrupole moment Q (Stone, IAEA, INDC(NDS)-0833, 2021). A site's number counts its element's sites in the structure's order.", "Spin–orbit coupling is left out, which can move the gradients at and beside Au and In. In our tests it moved some heavy elements' by next to nothing, and Bi's in Bi₂Se₃ by over half."], "caution": "Some of these results are doubtful; see the notes after them.", "values": {"sites": {"Ca": {"Vzz_1e21_V_per_m2": null}, "Au": {"Vzz_1e21_V_per_m2": 1.52, "asymmetry": 0.0, "Vzz_axis": "along c", "isotope": "197Au", "quadrupole_coupling_size_MHz": 20.1, "highest_NQR_line_MHz": 10.0}, "In1": {"Vzz_1e21_V_per_m2": 8.12, "asymmetry": 0.6, "isotope": "115In", "quadrupole_coupling_size_MHz": 152, "highest_NQR_line_MHz": 24.5}, "In2": {"Vzz_1e21_V_per_m2": 6.05, "asymmetry": 0.0, "isotope": "115In", "quadrupole_coupling_size_MHz": 113, "highest_NQR_line_MHz": 18.8}, "In3": {"Vzz_1e21_V_per_m2": 10.6, "asymmetry": 0.1, "isotope": "115In", "quadrupole_coupling_size_MHz": 197, "highest_NQR_line_MHz": 32.8}}}, "structure": {"cell": {"a": 4.772, "c": 12.163}, "sites": [["Ca", "2g", 0, 0, 0.3129], ["Au", "1a", 0, 0, 0], ["In", "2e", 0, 0.5, 0.5], ["In", "2h", 0.5, 0.5, 0.3069], ["In", "4i", 0, 0.5, 0.1304]], "relaxed_in": "r²SCAN", "starting_structure": "a calculated one from the Alexandria database"}, "ground_state": {"method": "r²SCAN", "program": "dft", "energy_above_hull_meV_per_atom": 35, "magnetic_order": "none"}, "notes_on_the_results": {"notes": ["In 10²¹ V/m², Vzz comes out as +0.2 (asymmetry 0.00) at Ca. That isn't given as a value, since it changes much with the k-points.", "At Au, a coarser mesh of k-points changes the gradient by 24%.", "By Löwdin's projections in the DFT code, Au's d orbitals hold 9.58 electrons, and dxy + dx²−y² − (dxz + dyz)/2 − dz² is −0.02, with z along the axis of Vzz. These counts move charge from anions to cations, so they compare only between sites with like neighbours, and to about 0.03 electron. A positive imbalance makes Vzz more positive, but uneven p orbitals, which aren't counted, often outweigh it.", "The gradient at Au is less sure than the known error says. Those of linear gold(I) were 11 to 38% too small, and those of square-planar gold(III) up to 1.9 mm/s off, most of all where the measured one is near zero.", "At In1, In2 and In3, a coarser mesh of k-points may change the gradient by up to a quarter, or by 0.04 × 10²¹ V/m² where it is small."]}, "run_times": {"this_property": ["r²SCAN single point with electric field gradients (11 atoms, 726 k-points): 52 s on 4 vCPUs (Intel Xeon).", "r²SCAN single point with electric field gradients on a coarser k-mesh as a check (11 atoms, 324 k-points): 51 s on 4 vCPUs (Intel Xeon).", "r²SCAN single point (11 atoms, 324 k-points): 24 s on 4 vCPUs (AMD EPYC).", "Together these used 8.5 vCPU-minutes."]}}